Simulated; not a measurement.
{"formula": "NaPrO2", "space_group": "I4_1/amd", "property": "point defect", "of": {"defect": "O vacancy"}, "method": {"name": "DD-RSH-CAM supercell at one k-point, with the atoms held where r²SCAN left them after a search in PBEsol, and corrected for its size", "program": "VASP 6.6.1, with our DFT code for the band gap and the permittivities, and pydefect 0.10.1 for the correction", "known_error": "Seven anion vacancies' levels were 0.2 eV from measured ones on average."}, "notes": ["Charges from +2 to 0 were calculated, in a supercell of 64 atoms whose images lie 9.6 Å apart. There, at one mean-value k-point, away from Γ, VASP relaxed six defect structures with PBEsol, and then, with r²SCAN, the best at each charge that the defect held. A relaxation stops, often at its first step in the second functional, once it is predicted to gain under 4 meV more in the first or 8 meV in the second, and that gain is counted. One that runs out of steps may have up to 50 meV left. The size correction (after Kumagai and Oba) uses a static permittivity of 14 to 27 by axis.", "In our tests on nine oxides of Zn, Cd or main-group metals, DD-RSH-CAM's gap was always wider than the measured one, by 0.7 eV on average. So this gap may be too wide, and levels may lie nearer one edge or both than is given.", "The remaining notes are on the crystal's structure and ground state.", "Pr is calculated as trivalent, with its 4f electrons held in the core, so their moment and levels are left out. Its PAW file is pslibrary's, regenerated with an added f projector that was set by agreement with VASP.", "Pr's filled 4f level can really lie above the anions' bands, and narrow the gap greatly.", "The gap in r²SCAN is usually too narrow, unless a real 4f level lies inside it."], "caution": "Some of these results are doubtful; see the notes after them.", "structure": {"origin_choice": 2, "cell": {"a": 4.784, "c": 11.135}, "sites": [["Na", "4a", 0, 0.75, 0.125], ["Pr", "4b", 0, 0.25, 0.375], ["O", "8e", 0, 0.25, 0.156]], "relaxed_in": "r²SCAN", "starting_structure": "a calculated one from the Materials Project"}, "values": {"host_band_gap_eV": 6.3, "stable_charges": [2, 1, 0], "further_charges_may_be_stable": true, "transition_levels": [{"charges": "+2/+1", "above_valence_band_eV": 3.72, "below_conduction_band_eV": 2.58}, {"charges": "+1/0", "above_valence_band_eV": 4.88, "below_conduction_band_eV": 1.42}]}, "ground_state": {"method": "r²SCAN", "program": "our DFT code", "energy_above_hull_meV_per_atom": 0, "magnetic_order_without_4f_moments": "none"}, "notes_on_the_results": {"notes": ["VASP then ran DD-RSH-CAM on three of the defect's structures and on the perfect cell, with the atoms held. Those are the states that were stable in r²SCAN or might become so, and the hybrid hasn't tested any other charge. The valence-band top is the perfect cell's highest level, moved by r²SCAN's step from its k-point to the true top, and the gap of 6.3 eV is DD-RSH-CAM's by our DFT code. The 4f electrons of Pr are held in the core, so any band edge, level or trapping that they would bring is left out. DD-RSH-CAM's share of exact exchange falls from 100% at short range to 27% at long range, which is the inverse of the crystal's electronic permittivity, and is half way between at 0.4 Å.", "As the Fermi level rises through the gap, the defect's charge goes from +2 to +1, then 0. (+2/+1) lies 3.72 eV above the valence-band top and 2.58 eV below the conduction-band bottom. (+1/0) lies 4.88 eV above the valence-band top and 1.42 eV below the conduction-band bottom. No negative state was found to be stable in the gap.", "Counting from the valence-band top, the study from r²SCAN's energies, in HSE06's gap of 4.7 eV, has (+2/+1) at 2.36 eV; (+1/0) at 3.69 eV. That puts (+2/+1) 2.38 eV and (+1/0) 1.05 eV below HSE06's conduction-band bottom.", "At a charge of +2, its 2 nearest Na (at first 2.42 Å away) move about 0.3 Å outwards, and its 3 nearest Pr (at first 2.42 Å away) move about 0.2 Å outwards. At a charge of +1, with one unpaired electron and 66% of the atoms' spin on three Pr and one O, its 2 nearest Na (at first 2.42 Å away) move about 0.15 Å outwards, and its 3 nearest Pr (at first 2.42 Å away) move about 0.1 Å outwards. At a charge of 0, its 2 nearest Na (at first 2.42 Å away) move about 0.05 Å outwards, and its 3 nearest Pr (at first 2.42 Å away) move about 0.1 Å outwards.", "At a charge of +2, DD-RSH-CAM leaves a force of 1.3 eV/Å, net of any in the perfect cell, on an atom, so that state might gain up to some tenths of an eV by relaxing.", "No run was made at a negative charge, since the search stops where PBEsol shows no level of the defect's own for more electrons, so such a state isn't ruled out.", "The remaining notes are on the crystal's structure and ground state.", "Learned potentials relaxed some other structures of this formula and put them higher, and DFT didn't calculate them, so one may still be lower."]}, "run_times": {"this_property": ["Our DFT code, r²SCAN DFPT permittivity and Born charges with their ground state (8 atoms, 75 k-points, 144-point k-mesh for the field's response in a reduced basis, 384-point k-mesh for the sum of the electric susceptibility): 1.9 min on 4 vCPUs (AMD EPYC).", "Our DFT code, RPA@r²SCAN dielectric matrix at one q-point with its ground state (8 atoms, 9 k-points, 1,144 empty bands, 150 eV screening cutoff): 17 s on 16 vCPUs (Intel Xeon).", "Our DFT code, DD-RSH-CAM single point (8 atoms, 75 k-points): 17 s on 16 vCPUs (Intel Xeon).", "Our DFT code, DD-RSH-CAM's screened stand-in single point with band energies (8 atoms, 75 k-points, bands at 2 k-points): 34 s on 16 vCPUs (Intel Xeon).", "Our DFT code, r²SCAN single point (8 atoms, 75 k-points): 6 s on 4 vCPUs (Intel Xeon).", "Our DFT code, HSE06 single point with band energies (8 atoms, 75 k-points, bands at 2 k-points): 24 s on 16 vCPUs (AMD EPYC).", "Our DFT code, r²SCAN single point with band energies (8 atoms, 147 k-points, bands at 4 k-points): 8 s on 4 vCPUs (Intel Xeon).", "Our DFT code, r²SCAN DFPT Γ-point phonons, permittivity and Born charges with their ground state (8 atoms, 75 k-points, 144-point k-mesh for the field's response in a reduced basis, 384-point k-mesh for the sum of the electric susceptibility): 3.3 min on 4 vCPUs (AMD EPYC).", "pydefect, finite-size charge corrections, 8 runs: 1 to 2 s each on 4 vCPUs, summing to 14 s.", "Its runs, timed or not, include those on the perfect crystal, and the semilocal search for the defect's structures."]}}